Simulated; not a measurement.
{"formula": "CsTlHgTe2", "space_group": "P2/c", "property": "orbital make-up of the electronic states", "method": {"name": "r²SCAN+rVV10, with Löwdin's projections of the states", "program": "our DFT code", "known_error": "In our tests on 61 crystals, our DFT code and VASP agreed within 0.05 eV on a centre and 1 point on a share nine times in ten, but another choice of orbitals often changes a share by 10 to 60% of itself, and typically moves a centre by 0.1 eV, or by 0.3 for an early metal's d and 0.7 for a metal's p."}, "notes": ["Our DFT code projects the states on free atoms' orbitals, made orthogonal by Löwdin's method, and our own script averages over energy, so counts and shares are approximate.", "A shell's centre is the mean energy of the middle 80% of its filled states, over all its element's atoms, and its marks are the means around their 10% and 90% points. Its count includes its share of the bonds, so a formally empty shell has one too.", "Energies are from the valence-band top, and states are counted down to −17 eV. A shell may have gaps between its marks, so its centre is a mean and needn't be a level. Weight in a distant band can pull a mark far out, and the centre too.", "The shares of the highest filled and the lowest empty state are means over any states that are degenerate with them. Those within 0.3 eV can differ, since a flatter band nearby can outweigh that state.", "The rest of the states lies in shells that aren't named, such as most elements' outer s, or in no orbital, as between the atoms. Most metals' empty p shells aren't projected on, so their neighbours' counts and shares take in part of that weight.", "The empty d shell of Cs isn't projected on, so the other atoms' shares take in part of that weight.", "These states are calculated without spin–orbit coupling, which would split Cs 5p, Hg 5d, Te 5p and Tl 6p.", "The remaining notes are on the crystal's structure and ground state.", "Without spin–orbit coupling, a narrow gap in r²SCAN+rVV10 of a compound of Sb, Te, Hg or Tl can be too wide as well as too narrow."], "caution": "The crystal's structure or ground state is in some doubt; see the notes after the results.", "values": {"filled_shells": {"Cs 5p": {"electrons_per_atom": 6.0, "centre_eV": -8.89, "lower_mark_eV": -9.0, "upper_mark_eV": -8.8}, "Tl 6s": {"electrons_per_atom": 1.9, "centre_eV": -5.03, "lower_mark_eV": -7.1, "upper_mark_eV": -0.8}, "Tl 6p": {"electrons_per_atom": 1.4, "centre_eV": null, "lower_mark_eV": null, "upper_mark_eV": -1.0}, "Hg 5d": {"electrons_per_atom": 9.9, "centre_eV": -7.29, "lower_mark_eV": -7.6, "upper_mark_eV": -6.9}, "Te 5s": {"electrons_per_atom": 1.8, "centre_eV": -10.65, "lower_mark_eV": -11.6, "upper_mark_eV": -7.1}, "Te 5p": {"electrons_per_atom": 4.7, "centre_eV": -1.82, "lower_mark_eV": -4.7, "upper_mark_eV": -0.6}}, "shares_within_0.3_eV_of_the_valence_band_top_percent": {"Te 5p": 75, "Tl 6s": 15, "Tl 6p": 4, "Hg 5d": 1, "the rest": 4}, "shares_within_0.3_eV_of_the_conduction_band_bottom_percent": {"Te 5p": 42, "Tl 6p": 13, "Te 5s": 5, "Hg 5d": 2, "Tl 6s": 1, "the rest": 37}, "shares_of_the_highest_filled_state_percent": {"Te 5p": 75, "Tl 6s": 15, "Tl 6p": 7, "the rest": 2}, "shares_of_the_lowest_empty_state_percent": {"Te 5p": 36, "Tl 6p": 24, "Te 5s": 6, "Hg 5d": 3, "the rest": 31}}, "structure": {"cell": {"a": 8.322, "b": 6.606, "c": 7.234, "beta": 102.51}, "sites": [["Cs", "2e", 0, 0.2385, 0.25], ["Tl", "2f", 0.5, 0.0658, 0.25], ["Hg", "2b", 0.5, 0.5, 0], ["Te", "4g", 0.248, 0.2736, 0.8184]], "relaxed_in": "r²SCAN+rVV10", "starting_structure": "a calculated one from the Alexandria database"}, "ground_state": {"method": "r²SCAN+rVV10", "program": "our DFT code", "energy_above_hull_meV_per_atom": 40, "magnetic_order": "none"}, "notes_on_the_results": {"notes": ["Part of Tl 6p lies far down, among the s bands, which pull its lower mark down to −10.4 eV, and can pull its centre too, which comes out at −3.41 eV, so neither is given as a value.", "The highest energy at which Cs 5p holds most of the states is −8.73 eV, and the next band begins 0.90 eV above that.", "The remaining notes are on the crystal's structure and ground state.", "The crystal's relaxation moved far from the starting structure."]}, "run_times": {"this_property": ["Our DFT code, r²SCAN+rVV10 single point with density of states (10 atoms, 48 k-points, 504-point k-mesh for the density of states): 55 s on 16 vCPUs (Intel Xeon)."]}}